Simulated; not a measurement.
{"formula": "Fr2WF6", "space_group": "I4/mmm", "property": "refractive index and optical absorption", "method": {"name": "r²SCAN+U by independent particles, moved to HSE06's gap, without excitons, local fields, phonons or spin–orbit coupling", "program": "dft", "known_error": "We have no test on magnets, and in our tests on 54 other crystals with direct gaps over 1.2 eV, it missed the refractive index measured below the gap by 3% on average."}, "notes": ["In a magnet one shift for all transitions is crude, and those within an ion's own shell, which colour many such crystals, are missing. If p, d or f levels of W form a band edge, spin–orbit coupling mixes them, which can brighten a weak or forbidden transition, though not one that parity forbids, and can shrink the spread between polarisations.", "Spin–orbit coupling, which is left out, may change the gap and this spectrum.", "The onsets share the error of HSE06's gap. In our one test on a magnet of a 4d or 5d metal HSE06's gap was about 2 eV wider than the measured one, and in 44 magnetic insulators of 3d metals it missed by 0.7 eV on average.", "Coordinates of k are in the reciprocal axes of the conventional cell.", "The remaining notes are on the crystal's structure and ground state.", "Nearly all the compounds of Fr from which the hull is built are copies of like elements' compounds, so a missing competing phase is likelier than usual.", "The gap in r²SCAN+U may be too narrow, but a U on Mo or W can also open a gap in a crystal that is really a metal.", "The magnetic orders were compared without spin–orbit coupling, which is strong on W, and can change which is lowest.", "r²SCAN+U can choose the wrong magnetic order, or give one to a crystal that really has none.", "With a U, an order of the d orbitals can distort a crystal far more than it really does."], "caution": "Some of these results are doubtful; see the notes after them.", "values": {"refractive_index_at_long_wavelengths": 1.56, "electronic_permittivity": 2.44, "refractive_index_at_589_nm": 1.58, "refractive_index_at_589_nm_by_polarisation": {"across c": 1.58, "along c": 1.57}, "birefringence_at_long_wavelengths": 0.013, "birefringence_at_589_nm": 0.015, "abbe_number": null, "onset_of_direct_absorption_at_1_per_μm_eV": 6.54, "onset_above_band_gap_eV": 4.41, "onset_of_direct_absorption_at_10_per_μm_eV": 6.58, "direct_absorption_at_589_nm_per_μm": 0, "efficiency_of_an_ideal_solar_cell_0.5_μm_thick_by_direct_absorption_percent": 0.0}, "structure": {"cell": {"a": 6.45, "c": 9.752}, "sites": [["Fr", "4d", 0, 0.5, 0.25], ["W", "2a", 0, 0, 0], ["F", "4e", 0, 0, 0.2082], ["F", "8h", 0.2144, 0.2144, 0]], "relaxed_in": "r²SCAN+U (U = 3 eV on W)", "starting_structure": "a guess, made by putting other elements into another crystal's structure, with its cell estimated from like compounds, by learned potentials and a fit to DFT's volumes"}, "ground_state": {"method": "r²SCAN+U", "program": "dft", "energy_above_hull_meV_per_atom": 0, "magnetic_order": "ferromagnetic", "kind_of_order_is_decided_in_this_method": false}, "notes_on_the_results": {"notes": ["Every transition is moved down by 0.22 eV, which makes the least direct gap 2.13 eV, as in HSE06. That is also its band gap.", "The transition across r²SCAN+U's least direct gap, at the zone-boundary point k = (0, 0, 1), is forbidden or nearly so: its Kane energy 2|p|²/m is under 0.01 eV. No transition at that point up to 3.0 eV higher has a mean Kane energy of 1 eV.", "Direct absorption that is under 1 per μm, but can still matter in a thick piece, begins at the least direct gap of 2.13 eV.", "Some polarisation reaches 1 per μm at 6.29 eV, but from 6.33 to 6.53 eV none does, and only at 7.58 eV do they all. By axis, it is first reached at 6.29 eV across c and 7.58 eV along c. In between, the strongest absorption falls back to 0.32 per μm, at 6.51 eV.", "Up to 9 eV, the mean ε₂, smoothed by 0.1 eV, has peaks of 1.3 at 6.7 eV, 1.4 at 7.7 eV, 1.2 at 8.2 eV and 1.3 at 8.6 eV.", "The mean index rises by 0.0099 from 656 to 486 nm, for an Abbe number of 58.1, which doesn't count, since the crystal absorbs at or near those wavelengths.", "Sunlight (AM1.5G) offers 11.8 mA/cm² above the band gap of 2.13 eV, of which a film 500 nm thick on a mirror, with no reflection at its front, absorbs 0.0. With only the radiative loss of a perfect absorber with that gap, a film's efficiency would be 0.0%.", "A weaker band lies below the main absorption, and the onset at 1 per μm may be either's.", "The remaining notes are on the crystal's structure and ground state.", "The crystal's relaxation began in space group Fm-3m with 9 atoms in the primitive cell, and didn't keep that symmetry.", "The lowest calculated mixture of competing phases rests on the fitted energy of W, with which that metal's compounds are usually off by 0.1 eV for each of its atoms, and seldom by over 0.3. Alloys and other metal-rich compounds of W are left out in r²SCAN+U, and one of them might lower the mixture.", "The magnetic order is undecided, since the lowest states are too close to rank with confidence."]}, "run_times": {"this_property": ["HSE06 single point with band energies, 2 runs (9 atoms, 48 k-points, bands at 3 k-points, spin-polarised): 29 to 37 s each on 16 vCPUs (Intel Xeon).", "PBEsol+U single point, 2 runs (9 atoms, 16 k-points, spin-polarised): 11 to 12 s each on 4 vCPUs (Intel Xeon).", "PBEsol+U search for the lowest filling of the orbitals (9 atoms, 16 k-points, spin-polarised, light settings): 44 s on 4 vCPUs (Intel Xeon).", "r²SCAN+U single point with independent-particle optics, 2 runs (9 atoms, 200 k-points, spin-polarised): 21 s (1 k-point for the optics, 21 empty bands) and 3.5 min (44 empty bands, k·p interpolation between the k-points) on 16 vCPUs (Intel Xeon).", "Together these used 84 vCPU-minutes."]}}